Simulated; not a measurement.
{"formula": "BaTiO3", "space_group": "Amm2", "property": "point defect", "of": {"defect": "K on Ba's site"}, "method": {"name": "DD-RSH-CAM supercell at one k-point, with the atoms relaxed from where r²SCAN left them after a search in PBEsol, and corrected for its size, with r²SCAN's changes of energy in a larger supercell of 130 atoms", "program": "VASP 6.6.1, with our DFT code for the band gap and the permittivities, and pydefect 0.10.1 for the correction", "known_error": "Four deep acceptors' levels were 0.4 to 1.2 eV deeper than measured; those tests had no larger supercell and no relaxation in the hybrid."}, "notes": ["Charges from +3 to −1 were calculated, in a supercell of 60 atoms whose images lie 9.8 Å apart. There, at one mean-value k-point, away from Γ, VASP relaxed 41 defect structures with PBEsol, and then, with r²SCAN, the best at each charge that the defect held. A relaxation stops, often at its first step in the second functional, once it is predicted to gain under 4 meV more in the first or 8 meV in the second, and that gain is counted. One that runs out of steps may have up to 50 meV left. The size correction (after Kumagai and Oba) uses a static permittivity taken as 22 to over 200 by axis. In our DFT code's perturbation theory with r²SCAN a polar vibration is imaginary, at 74i cm⁻¹, so the crystal has no static permittivity of its own, and that vibration is taken as real and very soft.", "Only the nearest neighbours are listed, so longer bonds may be left out.", "The remaining notes are on the crystal's structure and ground state.", "The gap in r²SCAN is typically 20 to 30% too narrow, by our tests."], "caution": "Some of these results are doubtful; see the notes after them.", "values": {"host_band_gap_eV": 4.93, "stable_charges": null, "transition_levels": [{"charges": "+2/-1", "above_valence_band_eV": null, "below_conduction_band_eV": null}]}, "structure": {"cell": {"a": 3.963, "b": 5.716, "c": 5.749}, "sites": [["Ba", "2a", 0, 0, 0], ["Ti", "2b", 0.5, 0, 0.4844], ["O", "2a", 0, 0, 0.5181], ["O", "4e", 0.5, 0.243, 0.2713]], "relaxed_in": "r²SCAN", "starting_structure": "a measured one from the Crystallography Open Database"}, "ground_state": {"method": "r²SCAN", "program": "our DFT code", "energy_above_hull_meV_per_atom": 0, "magnetic_order": "none"}, "notes_on_the_results": {"notes": ["By its imaginary polar vibration the perfect crystal would distort at 0 K, and these numbers are for the undistorted form.", "VASP then relaxed the perfect cell and five of the defect's structures in DD-RSH-CAM, on the same lattice. The perfect cell's atoms moved by up to 0.03 Å, which gained 0.15 eV, and the defect's structures were given the same moves beforehand. The valence-band top is the perfect cell's highest level, moved by r²SCAN's step from its k-point to the true top. The gap of 4.93 eV is DD-RSH-CAM's by our DFT code on r²SCAN's structure, plus the 0.19 eV by which relaxing widened it at the cell's k-point. DD-RSH-CAM's share of exact exchange falls from 100% at short range to 19% at long range, which is the inverse of the crystal's electronic permittivity, and is half way between at 0.3 Å. Where a band edge is made of d levels whose shell isn't full, DD-RSH-CAM's gap can be far too wide: by 1 to 3 eV in the monoxides from MnO to NiO (Liu et al., 2020, J. Phys.: Condens. Matter 32, 015502). In our tests it is 0.7 eV too wide in TiO₂, whose shell is empty, and in LiCoO₂, whose cobalt has no moment, it is 6.5 eV where HSE06 gives 4.2.", "The study in r²SCAN has these doubts. At a charge of +1, but for the move of the valence-band top to HSE06's, holes are bound hardly more deeply than in the perfect crystal, if at all, and may lie on the host. So that charge isn't counted. Whether a charge more positive than −1 is stable isn't known, since that turns on an energy that this method can't give. The hybrid started only from its structures, so a level beside a charge of +1 isn't settled here either.", "With r²SCAN, VASP also relaxed the states that are stable or nearly so in a larger supercell, of 130 atoms whose images lie 12.6 Å apart, and corrected them likewise. That changed their energies by +0.03 eV at +1, +0.03 eV at 0 and −0.03 eV at −1. DD-RSH-CAM wasn't run in that cell, and its energies at those charges are given the same changes.", "As the Fermi level rises through the gap, the defect's charge seems to go from +2 to −1. (+2/−1) isn't settled, and came out 1.21 eV above the valence-band top and 3.72 eV below the conduction-band bottom. It takes more than one electron at once, but there the charge +1 lies 0.03 eV higher and 0 lies 0.04 eV higher, so near that a negative U isn't shown.", "Counting from the valence-band top, the study from r²SCAN's energies, in HSE06's gap of 3.7 eV, has (+1/−1) at 0.39 eV. That puts (+1/−1) 3.35 eV below HSE06's conduction-band bottom. Not all of that study's levels are settled.", "At a charge of −1, it has 12 O at 2.80 to 3.00 Å and 2 Ti at 3.39 Å, where Ba had 12 O at 2.76 to 2.99 Å and 2 Ti at 3.40 Å. At a charge of +2, with one unpaired electron and 71% of the atoms' spin on one O, it has 11 O at 2.59 to 2.91 Å, where Ba had 12 O at 2.76 to 2.99 Å (of which 1 O is now 3.20 Å away), and one O atom has moved 0.8 Å off its site.", "At a charge of +3 the run of a structure that isn't among the stable ones in r²SCAN didn't finish soundly, and is left out.", "The defect's own relaxation in DD-RSH-CAM gained 0.83 eV at +2, 0.16 eV at +1, 0.09 eV at 0 and 0.02 eV at −1.", "The following capture's numbers are only for information, and aren't settled, since one of its two states isn't counted as stable. At a charge of 0 the defect can capture an electron from the conduction-band bottom, which frees 3.76 eV. The atoms then move, by 2.6 amu^½ Å in mass-weighted distance, and give 1.35 eV to phonons, so the emission peaks at 2.40 eV. Of that relaxation, 0.35 eV is the correction for the cell's size, mostly for the ions' polarisation beyond it. The motion and its forces are only those within the cell. By the forces that set off that motion, the phonons' mean energy is 53 meV, and so the Huang–Rhys factor is 25. That makes the band 0.63 eV wide at half its height in the cold, and 0.72 eV at 300 K. The two states' parabolas cross 1.1 eV up, which is the classical barrier to capture without light. Any error in DD-RSH-CAM's gap passes into these energies. This capture is at the level (0/−1), 1.17 eV above the valence-band top and 3.76 eV below the conduction-band bottom. That isn't among the levels above, since the state at a charge of 0 misses being stable by 0.04 eV where it comes nearest. In that state, with one unpaired electron and 75% of the atoms' spin on one O, it has 12 O at 2.77 to 2.97 Å and 3 Ti at 3.36 Å, where Ba had 12 O at 2.76 to 2.99 Å and 3 Ti at 3.40 to 3.48 Å."]}, "run_times": {"this_property": ["Our DFT code, r²SCAN DFPT permittivity and Born charges with their ground state (5 atoms, 128 k-points, further k-points of its own for the field's response): 10 s on 4 vCPUs (AMD EPYC).", "Our DFT code, RPA@r²SCAN dielectric matrix at one q-point with its ground state (5 atoms, 8 k-points, 584 empty bands, 150 eV screening cutoff): 4 s on 4 vCPUs (AMD EPYC).", "Our DFT code, DD-RSH-CAM single point (5 atoms, 128 k-points): 12 s on 16 vCPUs (AMD EPYC).", "Our DFT code, DD-RSH-CAM's screened stand-in single point with band energies (5 atoms, 128 k-points, bands at 1 k-point): 16 s on 16 vCPUs (AMD EPYC).", "Our DFT code, r²SCAN single point, 2 runs (5 atoms): 5 s (128 k-points) and 9 s (600 k-points) on 4 vCPUs (AMD EPYC).", "Our DFT code, HSE06 single point with band energies (5 atoms, 128 k-points, bands at 1 k-point): 14 s on 16 vCPUs (AMD EPYC).", "Our DFT code, r²SCAN single point with band energies (5 atoms, 250 k-points, bands at 4 k-points): 5 s on 4 vCPUs (AMD EPYC).", "Our DFT code, r²SCAN DFPT Γ-point phonons, permittivity and Born charges with their ground state (5 atoms, 128 k-points, further k-points of its own for the field's response): 18 s on 4 vCPUs (AMD EPYC).", "pydefect, finite-size charge corrections, 59 runs: 2 to 4 s each on 4 vCPUs, summing to 2.7 min.", "Its runs, timed or not, include those on the perfect crystal, and the semilocal search for the defect's structures."]}}